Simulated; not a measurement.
{"material": "Pm-3m YAg(110) on Pm-3m YPd₃(110)", "family": "joints between two conductors", "design": {"substrate": "YPd3", "film": "YAg", "fit": 1}, "method": "One abrupt interface between two stoichiometric slabs in vacuum, at 0 K, with the film strained to the substrate. Indices are on the axes of each space group's standard setting. Each crystal was relaxed beforehand in r²SCAN+rVV10 in VASP. The learned potential PET-MAD ranked its faces and endings, and with D3 chose the arrangement, and but for magnetic metals and some other magnets set the film's thinning and inner displacements and each slab's far face, which DFT holds as they are. r²SCAN+rVV10 in our DFT code (PAW, 480 eV, dipole correction) relaxed up to 6 Å on each side of the interface, and the same atoms of each slab alone, for up to three pairs of endings. The values are those of the pair with the highest work of separation less the cost of its two cuts, which is the potential's less what the bare slabs gain in DFT.", "check_against_measurements": {"summary": "The works were compared with published values for 30 pairs. The 6 pairs of solid elements, whose values rest on estimated surface energies, were 0.27 J/m² off (root mean square), but the 24 of a metal on a carbide, nitride or boride, mostly measured as liquid drops and then raised by 28% (the median by which the solid metals' calculated surface energies exceed their liquids' measured surface tensions), were 1.3 J/m² too high on average, and their differences hardly beat predicting none (1.15 against 1.26 J/m²). The work functions of 41 faces, nearly all of elements, were 0.31 eV off, and 0.11 eV too low on average. Works between other compounds, and the distance, are unchecked. About a fifth of the library was added after this comparison: most of its magnets, ordered alloys and semimetals, every crystal of over 24 atoms, and those with Pr, Nd or a noble gas.", "properties": {"work of separation": {"bar": "missed, with an error in a change of 1.18 J/m², against a bar of 0.45 and 1.44 for predicting no change", "least_change_taken_as_resolved": "1.45 J/m²"}, "contact potential": {"bar": "missed, with an error in a change of 0.41 eV, against a bar of 0.30 and 0.82 for predicting no change", "least_change_taken_as_resolved": "0.45 eV"}}}, "warnings": ["Nothing tests how far the two crystals would react in time, or whether this interface could be grown. Other faces, endings or oxygen contents can give very different values."], "substrate": {"formula": "YPd3", "space_group": "Pm-3m", "lattice_lengths_A": [4.083, 4.083, 4.083], "face": "(110)", "cells_in_the_ending": 1, "outer_planes_before_relaxing": "Pd₂, YPd at 1.4 Å, Pd₂ at 2.9 Å", "on_the_relaxed_bare_face": "each element's outermost atom lies at a depth of 0.0 Å for Pd and 1.2 Å for Y", "bare_work_function_eV": 4.48}, "film": {"formula": "YAg", "space_group": "Pm-3m", "lattice_lengths_A": [3.61, 3.61, 3.61], "face": "(110)", "cells_in_the_ending": 1, "outer_planes_before_relaxing": "YAg, YAg at 2.6 Å", "on_the_relaxed_bare_face": "each element's outermost atom lies at a depth of 0.0 Å for Y and 0.3 Å for Ag", "note": "The lattice lengths are the unstrained crystal's, and the bare levels the strained film's.", "bare_work_function_eV": 3.45}, "fit": "4 cells of YAg(110) on 3 of YPd₃(110), with [001] along [1-11], in 70.7 Å² and 88 atoms; the film is strained by −2.1% and −2.1% in the plane and +1.9% along its normal", "values": {"work_of_separation_J_per_m2": 3.55, "shortest_distance_across_A": 2.67, "contact_potential_eV": -1.03}, "standard_errors": {}, "definitions": {"work_of_separation_J_per_m2": "The energy to part the interface into two relaxed slabs, with the film still strained.", "shortest_distance_across_A": "The shortest distance between an atom of the substrate and one of the film.", "contact_potential_eV": "The film's work function less the substrate's, on the bare faces that join."}, "search": ["the learned potential PET-MAD, with D3's dispersion, relaxed 30 placings of 3 pairs of endings, and has a work of separation of 3.62 J/m² for this one", "YPd₃ ends, before relaxing and in one cell of its face, in Pd₂, YPd at 1.4 Å, Pd₂ at 2.9 Å", "YAg ends, before relaxing and in one cell of its face, in YAg, YAg at 2.6 Å"], "other_endings": ["in the same DFT with YPd₃ ending in Pd, YPd at 1.4 Å, Pd₂ at 2.9 Å (the cut goes through a plane of Pd₂, and leaves it partly filled, with Pd), which ranks 0.81 J/m² behind: contact potential −0.47 eV and work of separation 2.81 J/m², with a bare work function of 3.93 eV for YPd₃ and Ag–Pd nearest across (its joined cell's furthest atom, of Pd, moved 1.03 Å)", "in the same DFT with YPd₃ ending in YPd, Pd₂ at 1.4 Å, YPd at 2.9 Å, which ranks 1.23 J/m² behind: contact potential +0.14 eV and work of separation 2.32 J/m², with a bare work function of 3.31 eV for YPd₃ and Ag–Pd nearest across (its joined cell's furthest atom, of Y, moved 2.23 Å; less sure, for a rearranged joined cell and the start of a reaction or of mixing)"], "bonding": "shortest distance across 2.67 Å (Y–Pd, the film's atom first); contacts within 1.17 times their covalent radii and 0.7 Å of both atoms' shortest: Y–Pd 18.4 per nm² at 2.67–3.04 Å, Ag–Pd 11.3 per nm² at 2.77–2.80 Å, Y–Y 1.4 per nm² at 3.41 Å", "structure": {"cell_A": [[4.083, 5.774, 0.0], [-8.166, 5.774, 0.0], [0.0, 0.0, 35.84]], "symbols": "Y Pd Pd Pd Y Pd Pd Pd Y Pd Pd Pd Y Pd Pd Pd Y Pd Pd Pd Y Pd Pd Pd Y Pd Pd Pd Y Pd Pd Pd Y Pd Pd Pd Y Pd Pd Pd Y Pd Pd Pd Y Pd Pd Pd Y Ag Y Ag Y Ag Y Ag Y Ag Y Ag Y Ag Y Ag Y Ag Y Ag Y Ag Y Ag Y Ag Y Ag Y Ag Y Ag Y Ag Y Ag Y Ag Y Ag", "substrate_atoms": 48, "positions_from_the_learned_potential_A": [[-4.08, 5.78, 6.71], [-4.08, 8.66, 6.77], [-2.04, 7.2, 8.03], [-6.12, 4.35, 8.03], [-4.08, 8.66, 9.55], [-4.08, 5.78, 9.49], [-6.12, 4.33, 10.97], [-2.04, 7.22, 10.97], [-4.07, 5.76, 12.43], [-4.08, 8.66, 12.35], [-2.02, 7.21, 13.86], [-6.1, 4.34, 13.82], [-4.08, 8.66, 15.09], [-4.12, 5.77, 15.34], [-2.15, 10.08, 16.64], [-2.16, 7.21, 16.76], [0.0, 0.01, 6.71], [0.0, 2.89, 6.77], [-6.12, 7.2, 8.03], [2.04, 4.35, 8.03], [-0.0, 2.89, 9.55], [0.0, 0.0, 9.49], [2.04, 4.33, 10.97], [-6.12, 7.22, 10.97], [4.07, 5.78, 12.43], [-0.0, 2.89, 12.43], [-6.15, 7.21, 13.82], [2.02, 4.34, 13.85], [0.01, 2.89, 15.36], [-8.13, 5.77, 15.34], [2.15, 4.33, 16.75], [-6.02, 7.23, 16.63], [0.0, 5.78, 6.71], [-4.08, 2.89, 6.77], [2.04, 7.2, 8.03], [-2.04, 4.35, 8.03], [-4.08, 2.89, 9.55], [0.0, 5.78, 9.49], [-2.04, 4.33, 10.97], [2.04, 7.22, 10.97], [-0.0, 5.77, 12.4], [0.0, 8.66, 12.43], [-2.05, 1.46, 13.85], [-2.04, 4.31, 13.85], [-0.01, 8.65, 15.36], [-0.0, 5.77, 15.3], [-2.07, 4.51, 16.62], [2.07, 7.04, 16.63], [-2.06, 2.88, 29.13], [1.01, 2.88, 28.84], [-0.02, 1.43, 26.46], [-1.04, 4.32, 26.59], [-2.05, 2.87, 23.88], [1.01, 2.87, 23.88], [-0.01, 1.44, 21.4], [-1.0, 4.36, 21.28], [-2.04, 2.89, 18.8], [0.93, 2.83, 18.78], [-6.14, 5.76, 29.13], [-3.08, 5.76, 28.84], [-4.1, 4.32, 26.46], [-5.12, 7.21, 26.59], [-6.14, 5.76, 23.88], [-3.07, 5.76, 23.88], [-4.11, 4.31, 21.39], [-5.04, 7.29, 21.26], [-6.16, 5.77, 18.87], [-3.19, 5.7, 18.86], [-0.01, 5.76, 29.13], [3.05, 5.76, 28.84], [2.02, 4.32, 26.46], [1.01, 7.21, 26.59], [-0.01, 5.76, 23.88], [3.05, 5.76, 23.88], [1.99, 4.32, 21.23], [0.96, 7.16, 21.21], [-0.01, 5.78, 18.2], [3.12, 5.83, 18.89], [-4.1, 8.65, 29.13], [-1.04, 8.65, 28.84], [-2.06, 7.2, 26.46], [-3.08, 10.09, 26.59], [-4.1, 8.65, 23.88], [-1.03, 8.65, 23.88], [-2.03, 7.19, 21.21], [-3.16, 10.01, 21.25], [-4.09, 8.65, 18.49], [-0.95, 8.73, 18.79]], "relaxed_positions_A": [[-4.08, 5.78, 6.71], [-4.08, 8.66, 6.77], [-2.04, 7.2, 8.03], [-6.12, 4.35, 8.03], [-4.08, 8.66, 9.55], [-4.08, 5.78, 9.49], [-6.12, 4.33, 10.97], [-2.04, 7.22, 10.97], [-4.07, 5.76, 12.41], [-4.08, 8.66, 12.36], [-2.02, 7.2, 13.86], [-6.1, 4.34, 13.82], [-4.08, 8.66, 15.09], [-4.12, 5.77, 15.34], [-2.15, 10.08, 16.66], [-2.16, 7.22, 16.76], [0.0, 0.01, 6.71], [0.0, 2.89, 6.77], [-6.12, 7.2, 8.03], [2.04, 4.35, 8.03], [-0.0, 2.89, 9.55], [0.0, 0.0, 9.49], [2.04, 4.33, 10.97], [-6.12, 7.22, 10.97], [4.07, 5.79, 12.41], [0.0, 2.89, 12.43], [-6.15, 7.21, 13.82], [2.02, 4.35, 13.86], [0.01, 2.89, 15.35], [-8.12, 5.77, 15.34], [2.15, 4.32, 16.76], [-6.01, 7.23, 16.65], [0.0, 5.78, 6.71], [-4.08, 2.89, 6.77], [2.04, 7.2, 8.03], [-2.04, 4.35, 8.03], [-4.08, 2.89, 9.55], [0.0, 5.78, 9.49], [-2.04, 4.33, 10.97], [2.04, 7.22, 10.97], [-0.0, 5.77, 12.39], [-0.0, 8.66, 12.43], [-2.05, 1.46, 13.85], [-2.03, 4.31, 13.85], [-0.01, 8.65, 15.35], [-0.0, 5.77, 15.31], [-2.07, 4.51, 16.62], [2.07, 7.04, 16.62], [-2.06, 2.88, 29.11], [1.0, 2.88, 28.82], [-0.02, 1.43, 26.44], [-1.04, 4.32, 26.57], [-2.06, 2.88, 23.86], [1.0, 2.88, 23.86], [-0.01, 1.43, 21.4], [-0.99, 4.37, 21.27], [-2.05, 2.89, 18.8], [0.92, 2.83, 18.76], [-6.14, 5.77, 29.11], [-3.08, 5.77, 28.82], [-4.1, 4.32, 26.44], [-5.12, 7.21, 26.57], [-6.14, 5.76, 23.86], [-3.08, 5.76, 23.86], [-4.11, 4.33, 21.4], [-5.03, 7.29, 21.29], [-6.16, 5.77, 18.88], [-3.18, 5.7, 18.87], [-0.02, 5.77, 29.11], [3.04, 5.77, 28.82], [2.02, 4.32, 26.44], [1.0, 7.21, 26.57], [-0.02, 5.76, 23.86], [3.04, 5.76, 23.86], [1.99, 4.31, 21.23], [0.95, 7.15, 21.24], [-0.01, 5.78, 18.18], [3.11, 5.83, 18.9], [-4.1, 8.66, 29.11], [-1.04, 8.65, 28.82], [-2.06, 7.21, 26.44], [-3.08, 10.1, 26.57], [-4.1, 8.65, 23.86], [-1.04, 8.65, 23.86], [-2.03, 7.21, 21.22], [-3.17, 10.01, 21.29], [-4.09, 8.65, 18.5], [-0.93, 8.72, 18.76]], "largest_force_eV_per_A": 0.023}, "run_times": ["structure search with the learned potential PET-MAD and D3 (88 atoms): 142 s on 16 vCPUs (AMD EPYC).", "r²SCAN+rVV10 relaxation of a slab in our DFT code, 7 runs (40 to 88 atoms): 36 to 231 s each on 16 vCPUs (AMD EPYC, Intel Xeon).", "r²SCAN+rVV10 single point of a slab in our DFT code, 7 runs (40 to 88 atoms): 40 to 481 s each on 16 vCPUs (AMD EPYC, Intel Xeon)."]}